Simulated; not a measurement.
{"formula": "KTl", "space_group": "Cmce", "property": "refractive index and optical absorption", "method": {"name": "r²SCAN by independent particles, moved to HSE06's gap, without excitons, local fields, phonons or spin–orbit coupling", "program": "dft", "known_error": "In our tests on 54 crystals with direct gaps over 1.2 eV, it missed the refractive index measured below the gap by 3% on average, while Abbe numbers were about a quarter too high, and absorption near the edge was often only half the measured."}, "notes": ["If p, d or f levels of Tl form a band edge, spin–orbit coupling mixes them, which can brighten a weak or forbidden transition, though not one that parity forbids.", "Coordinates of k are in the reciprocal axes of the conventional cell."], "caution": "Some of these results are doubtful; see the notes after them.", "structure": {"cell": {"a": 15.641, "b": 15.349, "c": 8.014}, "sites": [["K", "8d", 0.1806, 0, 0], ["K", "8e", 0.25, 0.2243, 0.25], ["K", "8f", 0, 0.1993, 0.9259], ["Tl", "8f", 0, 0.0366, 0.28], ["Tl", "16g", 0.1133, 0.107, 0.5623]], "relaxed_in": "r²SCAN", "starting_structure": "a calculated one from the Materials Project"}, "values": {"refractive_index_at_long_wavelengths": 4.73, "electronic_permittivity": 22.4, "refractive_index_at_589_nm": 2.16, "refractive_index_at_589_nm_by_polarisation": {"along a": 2.1, "along b": 2.3, "along c": 2.11}, "birefringence_at_long_wavelengths": 0.842, "birefringence_at_589_nm": 0.201, "abbe_number": null, "onset_of_direct_absorption_at_1_per_μm_eV": 0.57, "onset_above_band_gap_eV": 0.19, "onset_of_direct_absorption_at_10_per_μm_eV": 0.78, "direct_absorption_at_589_nm_per_μm": 64, "efficiency_of_an_ideal_solar_cell_0.5_μm_thick_by_direct_absorption_percent": 8.3}, "ground_state": {"method": "r²SCAN", "program": "dft", "energy_above_hull_meV_per_atom": 0, "magnetic_order": "none"}, "notes_on_the_results": {"notes": ["Every transition is moved up by 0.08 eV, which makes the least direct gap 0.48 eV, as in HSE06. The band gap in HSE06 is 0.38 eV, and without phonons nothing is absorbed between the two.", "The transition across r²SCAN's least direct gap, at a point near k = (0, 0.16, 0), is forbidden or nearly so: its Kane energy 2|p|²/m is under 0.01 eV. The first transition at that point whose mean Kane energy is 1 eV or more lies 0.52 eV higher.", "The polarisations' onsets lie close together: their spread, from where one reaches 1 per μm to where all do, is 0.04 eV.", "Up to 7 eV, the mean ε₂, smoothed by 0.1 eV, has peaks of 33 at 1.2 eV and 3.0 at 5.2 eV.", "Light of 589 nm lies above the direct gap, so the index there is the real part of a complex one, which we haven't tested and which can change fast with the wavelength. The mean index doesn't rise from 656 nm to 486, where it is 2.71 and 2.01, so it has no Abbe number.", "Sunlight (AM1.5G) offers 67.1 mA/cm² above the band gap of 0.38 eV, of which a film 500 nm thick on a mirror, with no reflection at its front, absorbs 64.0 by direct transitions. With only the radiative loss of a perfect absorber with that gap, a film's efficiency would be 8.3%.", "Spin–orbit coupling, which is left out, narrows the least direct gap by 0.19 eV, and may move the onsets by as much. A solar cell's efficiency could be far from this one.", "The onsets share the error of HSE06's gap. In our tests on 27 semiconductors to which it gave under 1 eV, HSE06 missed the measured gap by 0.2 eV on average.", "The remaining notes are on the crystal's structure and ground state.", "The ground state's band edges weren't searched for again with spin–orbit coupling, so its gap with that may be too wide.", "In r²SCAN, a gap as narrow as this crystal's is often half the real one, or less."]}, "run_times": {"this_property": ["HSE06 single point with band energies (24 atoms, 8 k-points, bands at 5 k-points): 38 s on 32 vCPUs (AMD EPYC).", "r²SCAN single point with independent-particle optics (24 atoms, 48 k-points, 12-point k-mesh for the optics, 292 bands, k·p interpolation between the k-points): 55 s on 16 vCPUs (AMD EPYC).", "r²SCAN single point with independent-particle optics (24 atoms, 48 k-points, 1 k-point for the optics, 33 empty bands): 25 s on 16 vCPUs (AMD EPYC).", "Together these used 42 vCPU-minutes."]}}